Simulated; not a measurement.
{"formula": "LaMgGa", "space_group": "Pnma", "property": "optical response and colour of a metal", "method": {"name": "r²SCAN", "program": "dft", "known_error": "In our tests on 21 metals, its reflectance near 633 nm missed the measured one by 4 percentage points in the median, but by 19 to 28 in copper, TiN and AuAl₂, and in an earlier test by 38 in VN."}, "notes": ["The spectrum is that of independent particles, without local fields or spin–orbit coupling. The free electrons' damping isn't calculated, but taken as 0.1 eV. The transitions between bands are smeared by 0.1 eV, and their lifetimes, which would smooth peaks and dips, are left out.", "A reflectance is a flat surface's at normal incidence, and the colour is that of its mirror reflection in daylight. They and ε are means over polarisations. The film is free-standing and has that mean ε, and the sunlight is AM1.5G. The sphere is far smaller than the wavelength, and a value for a range is a mean over photon energy.", "r²SCAN misplaces the f levels of La, so the transitions from or to them are unreliable.", "The lowest plasmon is taken as the first energy at which ε₁ rises through zero with an ε₂ under 2, or under 5 if that zero is sharp. The strongest peak of energy loss can lie far higher. Over 8 eV ε₁ often grazes zero, so the plasmon can be many eV wide, and another zero could have counted. Its energy hasn't been tested against measurement."], "values": {"unscreened_plasma_energy_of_free_electrons_eV": 2.58, "least_unscreened_plasma_energy_over_polarisations_eV": 2.44, "polarisation_of_plasmon_and_onset": "along a", "lowest_plasmon_eV": 12.28, "interband_onset_eV": null, "reflectance_percent": {"450 nm": 64, "550 nm": 62, "633 nm": 60, "650 nm": 60}, "permittivity_at_633_nm": {"ε1": 1.1, "ε2": 30}, "interband_ε2": {"0.5 eV": 37, "0.75 eV": 24, "1 eV": 22, "1.25 eV": 25, "1.5 eV": 32, "2 eV": 30, "3 eV": 10, "5 eV": 7.0}, "colour_CIELAB": {"L*": 83, "a*": -2, "b*": -2, "C*": 2}, "sunlight_absorbed_by_an_opaque_piece_percent": 42, "daylight_through_a_10_nm_film_percent": 15, "width_of_hyperbolic_range_eV": 0.0, "absorption_of_a_small_sphere_in_water_um2_per_um3": {"400 to 700 nm": 14, "700 to 1350 nm": 3.5}, "mean_interband_ε2_from_800_to_2500_nm": 26}, "structure": {"cell": {"a": 6.504, "b": 5.177, "c": 9.105}, "sites": [["La", "4c", 0.2334, 0.25, 0.0821], ["Mg", "4c", 0.0042, 0.25, 0.7334], ["Ga", "4c", 0.2255, 0.25, 0.4137]], "relaxed_in": "r²SCAN", "starting_structure": "a calculated one from the Open Quantum Materials Database"}, "ground_state": {"method": "r²SCAN", "program": "dft", "energy_above_hull_meV_per_atom": 62, "magnetic_order": "none"}, "notes_on_the_results": {"notes": ["The free electrons' plasma energy is 2.58 eV (2.8 along a, 2.4 along b and 2.5 along c). The plasmon is given for light polarised along a, where the crystal conducts best. That polarisation's ε₁ first rises through zero at 0.78 eV, but with an ε₂ of 25 that is too damped to count as a plasmon. The lowest zero that is sharp, or has little loss, is the plasmon at 12.28 eV.", "Up to 8 eV, the mean ε₂ of the transitions between bands has local peaks of 35 at 1.7 eV and 7.9 at 4.8 eV. For light polarised along a, the ε₂ of the transitions between bands is already over 1 at 0.3 eV, the lowest energy that is looked at, so no onset is given. A clear window, in which it stays under 1 just above the plasmon, is looked for only where the plasmon lies under 5 eV.", "At 633 nm, by axis, ε is −2.8 + 20i along a, 5.5 + 35i along b and 0.65 + 36i along c. Depending on the polarisation, it reflects 57% along a, 60% along b and 62% along c, a contrast of 6 points by the unrounded values.", "The absorption of a small sphere of it in water has no strong, clear peak between 0.5 and 5 eV, but rises to 77 μm² per μm³ by 5 eV. The sphere's plasmon needs ε₁ near −3.5 and a small ε₂.", "From 3.67 eV to 4.61 eV, ε₁ is negative for one polarisation and positive for another, and that is the widest of several such stretches. But to count as hyperbolic it has to be larger in size than ε₂ in both, and no such range is 0.05 eV wide. Within that stretch it comes nearest at 4.40 eV, where ε is 1.7 + 8.3i along a, −2.5 + 5.9i along b and −1.7 + 6.5i along c.", "The remaining notes are on the crystal's structure and ground state.", "The crystal lies 62 meV per atom above another structure of this formula, a measured one (COD 7222781) in space group P-62m."]}, "run_times": {"this_property": ["r²SCAN single point with independent-particle optics (12 atoms, 210 k-points, 105-point k-mesh for the optics, 203 bands, k·p interpolation between the k-points): 5.5 min on 4 vCPUs (Intel Xeon)."]}}